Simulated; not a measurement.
{"formula": "KV3F9", "space_group": "Amm2", "property": "magnetic ground state among collinear orders", "method": {"name": "r²SCAN+U (U = 1 eV on V)", "program": "dft", "known_error": "On oxides and halides with a U in our tests, it told rightly whether a magnet has a net moment or is an antiferromagnet in 158 of 184, missed measured ordered moments by 0.3 μB on average, and gave an order to 10 of 11 that really have none. Its competing phases and elements may have used any of our builds. Put on one zero, their energies agreed within 0.13 meV per atom in nine of ten, but about one magnetic run in fifty ended in another state."}, "notes": ["The moments are spins alone, and a site's is that within a sphere whose radius is about 0.4 of its atom's shortest bond.", "A label such as V1 counts that element's sites, in the structure's order.", "The polarisation is averaged over about 0.1 eV.", "With a U, an order of the d orbitals can distort a crystal far more than it really does."], "caution": "Some of these results are doubtful; see the notes after them.", "values": {"magnetic_order": "ferromagnetic", "kind_of_order_is_decided_in_this_method": true, "net_moment_μB_per_formula_unit": 7.0, "magnetisation_T": 0.43, "site_moments_μB": {"V1": 1.81, "V2": 1.77, "F3": 0.03}, "spin_polarisation_at_fermi_level_percent": 100, "whole_band_gap_of_the_insulating_spin_eV": 6.97, "list_of_orders": [{"order": "parallel spins", "energy_meV_per_magnetic_atom": 0}, {"order": "spins opposed in 1/3 of the V–V pairs at 3.74 Å, none at 3.90 Å and 2/3 at 6.48 Å", "energy_meV_per_magnetic_atom": 8.2}, {"order": "spins opposed in 2/3 of the V–V pairs at 3.74 Å, none at 3.90 Å and 2/3 at 6.48 Å", "energy_meV_per_magnetic_atom": 14.3}, {"order": "spins opposed in none of the V–V pairs at 3.74 Å, all at 3.90 Å and none at 6.48 Å", "energy_meV_per_magnetic_atom": 17.3}]}, "structure": {"cell": {"a": 3.909, "b": 7.566, "c": 12.944}, "sites": [["K", "2a", 0, 0, 0], ["V", "2b", 0.5, 0, 0.4509], ["V", "4e", 0.5, 0.2486, 0.7022], ["F", "2a", 0, 0, 0.4529], ["F", "2b", 0.5, 0, 0.15], ["F", "2b", 0.5, 0, 0.7495], ["F", "4d", 0, 0.243, 0.1974], ["F", "4e", 0.5, 0.1942, 0.3489], ["F", "4e", 0.5, 0.198, 0.5528]], "relaxed_in": "r²SCAN+U (U = 1 eV on V)", "starting_structure": "a calculated one from the Alexandria database"}, "ground_state": {"method": "r²SCAN+U", "program": "dft", "energy_above_hull_meV_per_atom": 3}, "notes_on_the_results": {"notes": ["By their coarse meshes of k-points, the list's energies can be several meV off.", "The crystal's relaxation began in space group P6/mmm with 13 atoms in the primitive cell, and didn't keep that symmetry.", "The pairs that F bridges at over 140° are V–F–V at 3.74 to 3.91 Å (141 to 178°).", "This is the lowest state found from eight collinear starts. The list's distances and energies, per V, are from rougher runs with fewer k-points, on the structure to which parallel spins first relaxed. With the two compared states relaxed and with the full k-points, the best other state lies 7.2 meV per V higher. The list leaves out further states, from +17.8 up.", "Parallel spins gain 10.1 meV per V by a distortion that changes the crystal's symmetry, to which an opposed order led, and the comparison allows for that.", "The electrons with a U may settle in several states, and this is the lowest that a search found in this cell. The orbitals with a U have less symmetry than the starting structure, and the atoms were free to follow. A run that starts from free atoms' orbitals, with high parallel spins, ends instead in another metallic state. That lies 2 meV per atom above the lowest state that a search of the orbitals finds, with both on a starting guess that a learned potential had relaxed and DFT hadn't.", "It is a half-metal, with its gap in the minority spin.", "The crystal comes out as a metal with its U, which suits insulators: a U favours moments, and an order of charges or orbitals that would open a gap can be missed."]}}